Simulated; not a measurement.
{"formula": "LaRuIrGe2", "space_group": "I-4m2", "property": "plasma frequency and Fermi velocity", "method": {"name": "r²SCAN", "program": "The DFT code and BoltzTraP2 26.3.1", "known_error": "In our tests on 28 metals, its plasma frequencies missed the measured ones by 13% in the median and were mostly too high, most of all in the magnets Fe and FeSn, at 1.7 and 2.6 times the measured."}, "notes": ["BoltzTraP2 interpolated the bands from 210 irreducible k-points. The sums over the Fermi surface are at 300 K, without spin–orbit coupling. The plasma frequency is Drude's, unscreened. All electrons are taken to have one mean free path λ, which isn't calculated. Correlations that make electrons heavier are left out."], "values": {"plasma_frequency_eV": 4.14, "rms_fermi_velocity_1e5_m_per_s": 5.03, "resistivity_times_mean_free_path_1e-16_ohm_m2": 16.2, "lowest_plasma_frequency_eV": 3.18, "highest_plasma_frequency_eV": 5.57, "resistivity_times_mean_free_path_along_best_axis_1e-16_ohm_m2": 9.32, "resistivity_times_mean_free_path_along_worst_axis_1e-16_ohm_m2": 25.8}, "structure": {"cell": {"a": 4.257, "c": 10.348}, "sites": [["La", "2a", 0, 0, 0], ["Ru", "2c", 0, 0.5, 0.25], ["Ir", "2d", 0, 0.5, 0.75], ["Ge", "4e", 0, 0, 0.3682]], "relaxed_in": "r²SCAN", "starting_structure": "a calculated one from the Materials Project"}, "ground_state": {"method": "r²SCAN", "program": "dft", "energy_above_hull_meV_per_atom": 0, "magnetic_order": "none"}, "notes_on_the_results": {"notes": ["The plasma frequency is 3.18 eV in the ab plane and 5.57 along c, with a root mean square of 4.14. On their own k-mesh, these sums have 0.48 states per eV and atom at the Fermi level.", "The resistivity times λ is 25.8 × 10⁻¹⁶ Ω m² in the ab plane and 9.32 along c, with a harmonic mean of 16.2."]}, "run_times": {"this_property": ["r²SCAN single point with band energies, 3 runs (5 atoms, 512 k-points): from 12 s (bands at 89 k-points) to 24 s (bands at 320 k-points) on 4 vCPUs (AMD EPYC), summing to 54 s.", "BoltzTraP2, band interpolation and Boltzmann transport, 2 runs (5 atoms, 4 bands): 6 s (89 irreducible k-points) and 6 s (210 irreducible k-points) on 4 vCPUs (AMD EPYC).", "Together these used 4.4 vCPU-minutes."]}}